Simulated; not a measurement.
{"formula": "AgZn2GaO4", "space_group": "I-42m", "property": "surface energy and band edges", "of": {"face": "(1 1 0)", "terminations": ["O, with 2 Zn at 0.28 Å beneath it as cut", "AgGaO2, with O at 1.43 Å beneath it as cut"]}, "method": {"name": "r²SCAN on a slab, with HSE06 for the band edges that are marked so", "program": "dft", "known_error": "In our tests on ten faces, ionisation energies were on average 0.4 eV off in HSE06 and 0.8 in r²SCAN, and up to 1.1 and 1.7 too low (MgO), and seven faces' affinities 0.3 and 0.4 eV off on average, and up to 0.9 and 1.2; the surface energy is untested."}, "notes": ["The band edges are the crystal's own, and leave out the face's states in the gap, which either side may hold.", "The cut breaks 6.8 Zn–O (1.99 Å), 3.4 Ag–O (2.31 Å) and 3.4 Ga–O (1.85 Å) bonds per nm², for the two new faces together.", "The slab's two sides differ, so its energy and stress are their means, and any pair of numbers is in the order of the terminations.", "The slab is bare and stoichiometric. A learned potential (PET-OMat) chose its cut and starting positions, from which r²SCAN relaxed it, with its middle held. A reconstruction may have been missed.", "The remaining notes are on the crystal's structure and ground state.", "r²SCAN puts Cu's and Ag's filled d levels too high, so such a compound's gap is typically 0.8 to 1.5 eV too narrow, and can close."], "values": {"mean_surface_energy_J_per_m2": 1.09, "ionisation_energy_eV": [6.1, 5.64], "electron_affinity_eV": [5.62, 5.17], "ionisation_energy_hse06_eV": [6.89, 6.42], "electron_affinity_hse06_eV": [5.25, 4.78], "filled_surface_states_above_valence_top_eV": 0.13, "mean_tensile_surface_stress_averaged_over_directions_N_per_m": -0.2, "outer_atoms_move_out_from_slab_middle_A": [{"O": 0.14}, {"Ga": -0.32, "Ag": 0.14, "O": -0.1}]}, "structure": {"cell": {"a": 4.84, "c": 8.588}, "sites": [["Ag", "2a", 0, 0, 0], ["Zn", "4d", 0, 0.5, 0.25], ["Ga", "2b", 0, 0, 0.5], ["O", "8i", 0.2091, 0.2091, 0.3637]], "relaxed_in": "r²SCAN", "starting_structure": "a calculated one from the Alexandria database", "slab": {"atoms": 48, "thickness_A": 20.5, "surface_cell": {"a": 5.49, "b": 5.49, "gamma": 102.9}}}, "ground_state": {"method": "r²SCAN", "program": "dft", "energy_above_hull_meV_per_atom": 79, "magnetic_order": "none"}, "run_times": {"this_property": ["The learned potential PET-OMat, first guess at the structure, which DFT may not use (8 atoms): 7 s on 4 vCPUs (Intel Xeon).", "The learned potential PET-OMat, screening and relaxations of candidate slabs, 4 runs (at most 128 atoms): from 56 s (1 face) to 9.3 min (12 faces) on 16 vCPUs (AMD EPYC), summing to 13 min.", "r²SCAN relaxation in a fixed cell, 2 runs (cell with vacuum): 74 s (32 atoms, 25 k-points, 7 steps) and 89 s (48 atoms, 15 k-points, 5 steps) on 4 vCPUs.", "r²SCAN single point (48 atoms, 18 k-points, cell with vacuum): 4 s on one H100 GPU.", "r²SCAN single point, 3 runs: from 7 s (8 atoms, 360 k-points) to 30 s (8 atoms, 390 k-points) on 4 vCPUs, summing to 60 s.", "r²SCAN single point (32 atoms, 36 k-points, cell with vacuum): 14 s on 16 vCPUs (Intel Xeon 6975P-C).", "r²SCAN relaxation in a fixed cell, 4 runs (cell with vacuum): from 14 s (24 atoms, 25 k-points, 6 steps) to 76 s (80 atoms, 15 k-points, 6 steps) on 16 vCPUs (AMD EPYC), summing to 2.5 min.", "r²SCAN single point, 7 runs (cell with vacuum): from 16 s (48 atoms, 8 k-points) to 81 s (48 atoms, 80 k-points) on 16 vCPUs (AMD EPYC), summing to 4.8 min.", "r²SCAN single point, 5 runs: from 18 s (8 atoms, 288 k-points) to 2.2 min (8 atoms, 2,000 k-points) on 4 vCPUs (AMD EPYC), summing to 4.1 min.", "r²SCAN single point with band energies, 3 runs (cell with vacuum): from 39 s (40 atoms, 36 k-points, bands at 28 k-points) to 1.8 min (80 atoms, 18 k-points, bands at 18 k-points) on 16 vCPUs (AMD EPYC), summing to 3.4 min.", "r²SCAN single point with band energies (8 atoms, 6×6×6 k-mesh, bands at 1 k-point): 8 s on 4 vCPUs (AMD EPYC).", "HSE06 single point, 4 runs: from 19 s (8 atoms, 6×6×6 k-mesh) to 2.5 min (48 atoms, 8 k-points, cell with vacuum) on 16 vCPUs (AMD EPYC), summing to 4.2 min.", "Together these used 8.1 vCPU-hours and 4 s of an H100.", "These runs were for 4 cuts of its faces together."]}}